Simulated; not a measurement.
{"formula": "UTe2I2", "space_group": "C2/m", "property": "electric field gradients and quadrupole couplings", "method": {"name": "r²SCAN+rVV10", "program": "dft", "known_error": "In our tests on 74 crystals, none a known magnet or with a U, 83 quadrupole couplings lay typically 10% from the measured ones, but small ones can be far off, and in four salts with nearly degenerate d orbitals Fe's Mössbauer splittings were mostly 1.6 to 3 times too large."}, "notes": ["The gradients are for atoms at rest. Vzz is the tensor's principal value of largest size. A coupling is the size of eQVzz/h, for the isotope's tabulated quadrupole moment Q (Stone, IAEA, INDC(NDS)-0833, 2021). A site's number counts its element's sites in the structure's order.", "Spin–orbit coupling is left out, which can move the gradients at and beside U, Te and I. In our tests it moved some heavy elements' by next to nothing, and Bi's in Bi₂Se₃ by over half.", "The gradients are those of the magnetic state, whose order, uneven filling of the orbitals or slight distortion can give a site a gradient or an asymmetry that the structure's symmetry forbids. Where it makes a site's atoms differ, the largest is given. An NQR line leaves out the hyperfine field of that order, which would split it.", "The remaining notes are on the crystal's structure and ground state.", "A partly filled 5f shell has several states in r²SCAN, and a calculation can end in one that is up to 0.1 eV per atom above the lowest, with another gap and another ranking of the magnetic orders.", "The ground state's moments on uranium are the spins alone, without the orbital moments that spin–orbit coupling brings. The real moments on uranium, and their order, may be quite different, or they may vanish.", "r²SCAN puts the filled 5f levels of uranium too high and the empty ones too low, so the real gap may be much wider than r²SCAN's, as it was by 1.5 to 2 eV in our tests of three dioxides.", "r²SCAN+rVV10 can choose the wrong magnetic order, or give one to a crystal that really has none."], "caution": "Some of these results are doubtful; see the notes after them.", "values": {"sites": {"U": {"Vzz_1e21_V_per_m2": null}, "Te1": {"Vzz_1e21_V_per_m2": 65.8, "asymmetry": 0.2}, "Te2": {"Vzz_1e21_V_per_m2": 68.0, "asymmetry": 0.21}, "I": {"Vzz_1e21_V_per_m2": -15.5, "asymmetry": 0.85, "Vzz_axis": "at 89° to its shortest bond (to U)", "isotope": "127I", "quadrupole_coupling_size_MHz": 259, "highest_NQR_line_MHz": 70.1}}}, "structure": {"cell": {"a": 7.605, "b": 14.192, "c": 7.727, "beta": 111.9}, "sites": [["U", "4g", 0, 0.1434, 0], ["Te", "4i", 0.1303, 0, 0.3387], ["Te", "4i", 0.3415, 0, 0.1236], ["I", "8j", 0.2282, 0.2071, 0.748]], "relaxed_in": "r²SCAN+rVV10", "starting_structure": "a calculated one, made by putting other elements into a structure from the Materials Project or the Crystallography Open Database and relaxing it with the learned potential PET-OMat"}, "ground_state": {"method": "r²SCAN+rVV10", "program": "dft", "energy_above_hull_meV_per_atom": 7, "magnetic_order": "antiferromagnetic"}, "notes_on_the_results": {"notes": ["In 10²¹ V/m², Vzz comes out as −7.48 (asymmetry 0.88) at U. That isn't given as a value, since the f shell may be partly filled, and this calculation can't be relied on for which of its orbitals are filled.", "By Löwdin's projections, I's p orbital along the axis of Vzz holds 1.82 electrons, and the two across it 1.68 each on average. These counts move charge from anions to cations, so they compare only between sites with like neighbours, and to about 0.03 electron. In our tests an imbalance of under 0.2 electron followed the gradient poorly.", "Where the asymmetry is near 1, Vzz's sign and axis say little.", "The remaining notes are on the crystal's structure and ground state.", "The ground state's band edges weren't searched for again with spin–orbit coupling, so its gap with that may be too wide."]}, "run_times": {"this_property": ["r²SCAN+rVV10 single point with electric field gradients (20 atoms, 60 k-points, spin-polarised): 4.5 min on 16 vCPUs (Intel Xeon).", "r²SCAN+rVV10 single point (20 atoms, 60 k-points, spin-polarised): 3.2 min on 16 vCPUs (Intel Xeon).", "Together these used 2.1 vCPU-hours."]}}